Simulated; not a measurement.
{"formula": "KNaCd3O4", "space_group": "Cm", "property": "orbital make-up of the electronic states", "method": {"name": "r²SCAN, with Löwdin's projections of the states", "program": "our DFT code", "known_error": "In our tests on 61 crystals, our DFT code and VASP agreed within 0.05 eV on a centre and 1 point on a share nine times in ten, but another choice of orbitals often changes a share by 10 to 60% of itself, and typically moves a centre by 0.1 eV, or by 0.3 for an early metal's d and 0.7 for a metal's p."}, "notes": ["Our DFT code projects the states on free atoms' orbitals, made orthogonal by Löwdin's method, and our own script averages over energy, so counts and shares are approximate.", "A shell's centre is the mean energy of the middle 80% of its filled states, over all its element's atoms, and its marks are the means around their 10% and 90% points. Its count includes its share of the bonds, so a formally empty shell has one too.", "What a shell has below the lowest energy that is counted, as in the 2s bands of N, O and F, is left out, so its count can be short.", "In our tests against measurement (in arXiv:1505.05245 and arXiv:2007.11150), r²SCAN put the d states of Zn and Cd 1.6 to 3.2 eV too high.", "Energies are from the valence-band top, and states are counted down to −12 eV, or −17 for K 3p and Cd 4d. A shell may have gaps between its marks, so its centre is a mean and needn't be a level. Weight in a distant band can pull a mark far out, and the centre too.", "The shares of the highest filled and the lowest empty state are means over any states that are degenerate with them. Those within 0.3 eV can differ, since a flatter band nearby can outweigh that state.", "The remaining notes are on the crystal's structure and ground state.", "The gap of an oxide of Zn, Cd, In or tetravalent Sn in r²SCAN is often half the real one."], "caution": "Some of these results are doubtful; see the notes after them.", "structure": {"cell": {"a": 12.471, "b": 3.63, "c": 9.003, "beta": 132.45}, "sites": [["K", "2a", 0, 0, 0], ["Na", "2a", 0.1897, 0, 0.8315], ["Cd", "2a", 0.3976, 0, 0.5898], ["Cd", "2a", 0.6371, 0, 0.4558], ["Cd", "2a", 0.8221, 0, 0.186], ["O", "2a", 0.2391, 0, 0.6358], ["O", "2a", 0.4168, 0, 0.1686], ["O", "2a", 0.6056, 0, 0.8822], ["O", "2a", 0.7958, 0, 0.3999]], "relaxed_in": "r²SCAN", "starting_structure": "a calculated one, made by putting other elements into a structure from the Materials Project or the Crystallography Open Database and relaxing it with the learned potential PET-OMat"}, "values": {"filled_shells": {"K 3p": {"electrons_per_atom": 6.0, "centre_eV": -12.75, "lower_mark_eV": -12.9, "upper_mark_eV": -12.6}, "Cd 4d": {"electrons_per_atom": 9.9, "centre_eV": -6.73, "lower_mark_eV": -7.2, "upper_mark_eV": -5.4}, "O 2p": {"electrons_per_atom": 5.3, "centre_eV": -1.56, "lower_mark_eV": -4.6, "upper_mark_eV": -0.4}}, "shares_within_0.3_eV_of_the_valence_band_top_percent": {"O 2p": 90, "Cd 4d": 7, "the rest": 2}, "shares_within_0.3_eV_of_the_conduction_band_bottom_percent": {"O 2p": 23, "Cd 4d": 1, "the rest": 75}, "shares_of_the_highest_filled_state_percent": {"O 2p": 90, "Cd 4d": 8, "the rest": 1}, "shares_of_the_lowest_empty_state_percent": {"O 2p": 16, "Cd 4d": 1, "the rest": 83}}, "ground_state": {"method": "r²SCAN", "program": "our DFT code", "energy_above_hull_meV_per_atom": 19, "magnetic_order": "none"}, "notes_on_the_results": {"notes": ["The highest energy at which K 3p holds most of the states is −12.51 eV, and the next band begins 5.10 eV above that.", "The rest of the states lies in shells that aren't named, such as most elements' outer s, or in no orbital, as between the atoms. At the conduction-band bottom it is so large that the named shells are a poor description. Most metals' empty p shells aren't projected on, so their neighbours' counts and shares take in part of that weight."]}, "run_times": {"this_property": ["Our DFT code, r²SCAN single point with density of states (9 atoms, 9×9×9 k-mesh, 16×16×16 k-mesh for the density of states): 48 s on 16 vCPUs (AMD EPYC)."]}}